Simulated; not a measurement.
{"formula": "Sr2Ca6IrAu", "space_group": "Fm-3m", "property": "Mössbauer parameters", "of": {"nucleus": "197Au"}, "method": {"name": "r²SCAN", "program": "dft", "known_error": "In our tests on ten salts, and no alloy, its splittings missed the measured ones by 0.4 mm/s on average, and by as much where they were small."}, "notes": ["The parameters are for atoms at rest. They are calculated with harder PAW data than usual. Velocities are for the γ ray of 77.3 keV.", "The line was fitted to shifts from −1.47 to +2.45 mm/s, so one outside that range may be further off.", "The values leave out spin–orbit coupling."], "structure": {"cell": {"a": 11.512}, "sites": [["Sr", "8c", 0.25, 0.25, 0.25], ["Ca", "24e", 0.2417, 0, 0], ["Ir", "4a", 0, 0, 0], ["Au", "4b", 0.5, 0.5, 0.5]], "relaxed_in": "r²SCAN", "starting_structure": "a calculated one from the Alexandria database"}, "values": {"sites": {"Au": {"isomer_shift_mm_per_s": null, "quadrupole_splitting_mm_per_s": 0}}}, "ground_state": {"method": "r²SCAN", "program": "dft", "energy_above_hull_meV_per_atom": 36, "magnetic_order": "none"}, "notes_on_the_results": {"notes": ["At Au the isomer shift comes out as +8.27 mm/s.", "By Löwdin's projections, Au's d orbitals hold 9.70 electrons. These counts move charge from anions to cations, so they compare only between sites with like neighbours, and to about 0.03 electron.", "The isomer shift is against a source in Pt, from the density at the nucleus by a straight line that is fitted to the measured shifts of 12 sites. It misses those by nearly a fifth of their range, so the shift isn't given as a value."]}, "run_times": {"this_property": ["r²SCAN single point with electric field gradients (10 atoms, 10×10×10 k-mesh, 800 eV cutoff): 31 s on 16 vCPUs (Intel Xeon).", "r²SCAN single point with electric field gradients (10 atoms, 8×8×8 k-mesh, 800 eV cutoff): 35 s on 4 vCPUs (AMD EPYC).", "r²SCAN single point (10 atoms, 6×6×6 k-mesh): 14 s on 4 vCPUs (AMD EPYC).", "Together these used 12 vCPU-minutes."]}}